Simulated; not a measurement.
{"formula": "BaAgTeF", "space_group": "P4/nmm", "property": "core-level shift in X-ray photoemission", "of": {"line": "Ag 3d", "reference": "silver, in space group 225"}, "method": {"name": "r²SCAN without spin–orbit coupling, with a core electron taken out of one atom in a supercell of 64 atoms, and the valence electrons relaxed (ΔSCF). Our own script subtracts the reference crystal's result", "program": "VASP 6.6.1, with our DFT code and pydefect 0.10.1 for a charged supercell's images", "known_error": "Our only tests on halides were five lines of Cl, Br and I, whose shifts lay from 0.3 eV below rough measured ones to 1.7 above them, and in oxides with a gap most shifts were about 1 eV too high."}, "notes": ["The hole leaves the supercell charged. The screening part includes a correction of +0.31 eV for its periodic images, with the electrons' permittivity of 4.8 to 6.2 that our DFT code gives in r²SCAN.", "Counted from the valence band's top, as the known error's measurements of such crystals are too, a shift tells as much of that top as of the atom's charge. Counted from the Fermi level, as most spectra are, the line would lie higher by up to that top's real distance from the conduction band. The top is r²SCAN's, whose error differs between kinds of state, so a small shift between two crystals with unlike tops may be the functional's.", "If the valence band's top is mainly of the p states of Te, spin–orbit coupling would raise it, and the shift with it, by tenths of an eV.", "A positive shift is a higher binding energy than the reference's. The initial-state part is from the level's depth in the ground state, and the screening part is positive where the hole is screened less well than in the reference. Satellites, vibrations and surfaces are left out.", "The level's depth is from the crystal's own cell, and the screening part from two runs of the supercell with the same settings, with the hole and without. There the hole's atom is a species of its own, and the others may have softer PAW files.", "The reference was calculated at its measured structure.", "The remaining notes are on the crystal's structure and ground state.", "r²SCAN+rVV10 puts Cu's and Ag's filled d levels too high, so such a compound's gap is typically 0.6 to 1.1 eV too narrow, and can close.", "With spin–orbit coupling a gap in r²SCAN+rVV10 is usually too narrow, so it needn't be nearer the real one than the gap without."], "structure": {"origin_choice": 2, "cell": {"a": 4.529, "c": 9.544}, "sites": [["Ag", "2a", 0.75, 0.25, 0], ["Ba", "2c", 0.25, 0.25, 0.3538], ["Te", "2c", 0.25, 0.25, 0.8129], ["F", "2b", 0.75, 0.25, 0.5]], "relaxed_in": "r²SCAN+rVV10", "starting_structure": "a calculated one from the Materials Project"}, "values": {"binding_energy_from_the_valence_band_top_eV": 368.18, "binding_energy_shift_eV": -0.12, "initial_state_part_eV": -0.97, "screening_part_eV": 0.85, "counted_from": "the valence band's top", "reference_counted_from": "the Fermi level"}, "ground_state": {"method": "r²SCAN+rVV10", "program": "our DFT code", "energy_above_hull_meV_per_atom": 0, "magnetic_order": "none"}, "run_times": {"this_property": ["Our DFT code, r²SCAN DFPT permittivity and Born charges with their ground state (8 atoms, 100 k-points, further k-points of its own for the field's response): 17 s on 16 vCPUs (AMD EPYC).", "pydefect, image-charge correction: 1 s on 4 vCPUs (Intel Xeon).", "Its runs, timed or not, include those on its reference."]}}